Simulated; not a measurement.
{"formula": "SrWON2", "space_group": "P1", "property": "point defect", "of": {"defect": "La on Sr's site", "site": ["Sr", "1a", 0.7432, 0.7678, 0.7451]}, "method": {"name": "HSE06 supercell at one k-point, with the atoms held where r²SCAN left them after a search in PBEsol, and corrected for its size", "program": "VASP 6.6.1, with our DFT code for the band gap and the permittivities, and pydefect 0.10.1 for the correction"}, "notes": ["Only the nearest neighbours are listed, so longer bonds may be left out.", "A shallow level's depth isn't the hybrid's own, since the model takes its mass and permittivity from the study in r²SCAN."], "caution": "Some of these results are doubtful; see the notes after them.", "structure": {"cell": {"a": 5.613, "b": 5.664, "c": 9.802, "alpha": 74.53, "beta": 73.71, "gamma": 60.72}, "sites": [["Sr", "1a", 0, 0, 0], ["Sr", "1a", 0.2345, 0.2729, 0.2445], ["Sr", "1a", 0.4874, 0.5349, 0.4836], ["Sr", "1a", 0.7432, 0.7678, 0.7451], ["W", "1a", 0.1028, 0.1576, 0.6115], ["W", "1a", 0.386, 0.3946, 0.8575], ["W", "1a", 0.6352, 0.6164, 0.1075], ["W", "1a", 0.8409, 0.9211, 0.3731], ["O", "1a", 0.2469, 0.7507, 0.2658], ["O", "1a", 0.2693, 0.1867, 0.7797], ["O", "1a", 0.4949, 0.0039, 0.036], ["O", "1a", 0.773, 0.7159, 0.2675], ["N", "1a", 0.0091, 0.5044, 0.5214], ["N", "1a", 0.2609, 0.7146, 0.7431], ["N", "1a", 0.4762, 0.5272, 0.0013], ["N", "1a", 0.5114, 1.0057, 0.5053], ["N", "1a", 0.7396, 0.2472, 0.2466], ["N", "1a", 0.7596, 0.2258, 0.7665], ["N", "1a", 0.9836, 0.507, 1.0007], ["N", "1a", 0.9972, 0.029, 0.4967]], "relaxed_in": "r²SCAN", "starting_structure": "a calculated one from the Open Quantum Materials Database"}, "values": {"host_band_gap_eV": 1.41, "stable_charges": [1, 0], "transition_levels": [{"charges": "+1/0", "above_valence_band_eV": 1.41, "below_conduction_band_eV": 0.0, "kind": "shallow donor"}]}, "ground_state": {"method": "r²SCAN", "program": "our DFT code", "energy_above_hull_meV_per_atom": 0, "magnetic_order": "none"}, "notes_on_the_results": {"notes": ["Charges from +1 to −1 were calculated, in a supercell of 60 atoms whose images lie 9.7 Å apart. There, at one mean-value k-point, away from Γ, VASP relaxed twelve defect structures with PBEsol, and then, with r²SCAN, the best at each charge that the defect held. A relaxation stops, often at its first step in the second functional, once it is predicted to gain under 4 meV more in the first or 8 meV in the second, and that gain is counted. One that runs out of steps may have up to 50 meV left. The size correction (after Kumagai and Oba) uses a static permittivity of 26 to 74 by axis. Of three sites it is on the one that is lowest at a charge of +1, by 0.02 and 0.02 eV in PBEsol. Its other charges were started only there, and on another site its levels may differ. Of the four sites that Sr has, only three were calculated.", "VASP then ran HSE06 on three of the defect's structures and on the perfect cell, with the atoms held. Those are the states that were stable in r²SCAN or might become so, with any other spin that lay lowest in PBEsol but that neither of the two could hold, and the hybrid hasn't tested any other charge. The valence-band top is the perfect cell's highest level, moved by r²SCAN's step from its k-point to the true top, and the gap of 1.4 eV is HSE06's by our DFT code. These values leave out spin–orbit coupling, which narrows the ground state's gap by 0.02 eV.", "As the Fermi level rises through the gap, the defect's charge goes from +1 to 0. (+1/0) is shallow: no deeper state of its electron was found, and a hydrogen-like model with a calculated band mass of 0.61 free-electron masses binds it by under 0.01 eV. No negative state was found to be stable in the gap (though the crossing (+1/−1) lies only 0.13 eV inside the conduction band).", "Counting from the valence-band top, the study from r²SCAN's energies, in the same gap, has (+1/0) shallow, under 0.01 eV from the conduction-band bottom by a hydrogen-like model.", "At a charge of +1, it has 1 O at 2.47 Å and 9 N at 2.57 to 2.95 Å, where Sr had 1 O at 2.56 Å and 9 N at 2.64 to 2.98 Å.", "At a charge of 0, HSE06 leaves a force of 0.9 eV/Å, net of any in the perfect cell, on an atom of a localised state that misses being stable by 0.17 eV, so that state might gain up to some tenths of an eV by relaxing.", "Where La has a partly filled d or f shell, its levels are less sure, since its structures and spins come from semilocal functionals, and a hybrid too can misplace such a shell. At a charge of −1 the extra electrons spread widely from each of the search's usual starting structures that settled in PBEsol, whose conduction band lies too low. A DX centre isn't ruled out.", "The remaining notes are on the crystal's structure and ground state.", "At its size, the gap in r²SCAN is typically 20 to 40% too narrow, by our tests, and can be under half the real one."], "on_the_method": {"known_error": "Twenty donors' levels were 0.13 eV from measured ones on average, but the eight deeper than 0.1 eV were 0.3 off and the worst 1.2."}}, "run_times": {"this_property": ["Our DFT code, r²SCAN single point (20 atoms, 32 k-points): 16 s on 4 vCPUs (AMD EPYC).", "Our DFT code, HSE06 single point with band energies (20 atoms, 75 k-points, bands at 1 k-point): 3.2 min on 32 vCPUs (AMD EPYC).", "Our DFT code, r²SCAN single point with band energies (20 atoms, 75 k-points, bands at 4 k-points): 12 s on 16 vCPUs (AMD EPYC).", "Our DFT code, r²SCAN DFPT Γ-point phonons, permittivity and Born charges with their ground state (20 atoms, 108 k-points, further k-points of its own for the field's response): 4.7 min on 16 vCPUs (AMD EPYC).", "pydefect, finite-size charge corrections, 14 runs: 2 to 3 s each on 4 vCPUs (Intel Xeon), summing to 31 s.", "Its runs, timed or not, include those on the perfect crystal, and the semilocal search for the defect's structures."]}}